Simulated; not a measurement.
{"formula": "MoO2(TeO3)", "space_group": "P2_1/c", "property": "spin–orbit splittings at the band edges", "method": {"name": "r²SCAN with spin–orbit coupling", "program": "dft", "known_error": "In our tests on 11 semiconductors with no atom heavier than tellurium, r²SCAN's split-off energies were typically 5% under the measured ones (in Carrier and Wei, arXiv:cond-mat/0403409), while its gaps are usually too narrow, and its spin splittings have had only one test against measurement (Sakano et al., arXiv:1205.3005)."}, "notes": ["The bands, and so the gap, were made self-consistent with spin–orbit coupling, with no atom moved.", "The crystal has an inversion, which with time reversal keeps every level twofold, so no band's spins are split.", "Coordinates of k are in the reciprocal axes of the conventional cell.", "The remaining notes are on the crystal's structure and ground state.", "In a wide-gap oxide of Ti, V, Nb, Ta, Mo or W, the gap in r²SCAN+rVV10 is typically 0 to 15% below the measured edge of absorption, by our tests."], "values": {"r²SCAN_gap_without_the_coupling_eV": 3.02, "r²SCAN_gap_with_the_coupling_eV": 2.99, "valence_top_at": "near k = (0.06, 0, −0.15)", "conduction_bottom_at": "near k = (0.15, 0, −0.02)", "valence_spin_splitting_meV": 0, "valence_spin_splitting_coefficient_α_eV_Å": 0, "conduction_spin_splitting_meV": 0, "conduction_spin_splitting_coefficient_α_eV_Å": 0}, "structure": {"cell": {"a": 4.706, "b": 13.691, "c": 5.848, "beta": 92.78}, "sites": [["Mo", "4e", 0.0199, 0.1091, 0.1648], ["Te", "4e", 0.4867, 0.0978, 0.6967], ["O", "4e", 0.1421, 0.6327, 0.0816], ["O", "4e", 0.2062, 0.0362, 0.8786], ["O", "4e", 0.2406, 0.2062, 0.1406], ["O", "4e", 0.2683, 0.645, 0.5559], ["O", "4e", 0.3115, 0.0225, 0.3343]], "relaxed_in": "r²SCAN+rVV10", "starting_structure": "a calculated one from the Open Quantum Materials Database"}, "ground_state": {"method": "r²SCAN+rVV10", "program": "dft", "energy_above_hull_meV_per_atom": 16, "magnetic_order": "none"}, "notes_on_the_results": {"notes": ["Without the coupling, neither edge is a threefold level that lies clear of the other bands, so no split-off energy is given."]}, "run_times": {"this_property": ["r²SCAN single point (28 atoms, 24 k-points): 14 s on 4 vCPUs (AMD EPYC).", "r²SCAN single point (28 atoms, 100 k-points): 14 s on 16 vCPUs (AMD EPYC).", "r²SCAN single point with band energies, 2 runs (28 atoms, 24 k-points): 10 s (bands at 78 k-points) and 11 s (bands at 26 k-points) on 16 vCPUs (AMD EPYC).", "r²SCAN+SOC single point with band energies (28 atoms, 24 k-points, with a search for the band edges over many further k-points): 22 s on 16 vCPUs (AMD EPYC).", "Together these used 16 vCPU-minutes."]}}